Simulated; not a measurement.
{"film": "amorphous In–Ga oxide (In:Ga = 1:2)", "defect": "one added H", "method": "Plane-wave PAW DFT in VASP 6.6.1, with the potentials In_d, Ga_d_GW, Zn, O and H, at 450 eV, in a periodic amorphous cell of about 72 metal atoms, made self-consistent at the one k-point (¼, ¼, ¼). Each run begins with a rough one in PBEsol, which in a charged cell gives a BRMIX warning, as it starts from neutral atoms. Every run is a single point at a structure that r²SCAN relaxed in our DFT code, in a cell that a learned potential had quenched. A defect's structure is a minimum from a search about one site. It needn't be the lowest there, nor its charge the stable one. The cell has one defect for about 100 O, and a uniform background cancels any charge. Its O are matched to the perfect film's by the least movement, which also names any vacant site, and a distance from the defect is from the nearest of that site and its H. r²SCAN and LAK are meta-GGAs, and HSE06 is a screened hybrid. A shift is a core electron's binding energy, as XPS sees it, less its element's mean in the perfect cell. An initial-state shift has no hole, and is that of the depth of r²SCAN's 1s level, for the metals too. A shift with the hole comes from the cost in total energy of taking an electron from one atom's O 1s, In 3d, Ga 2p or Zn 2p shell and out of the cell, while the valence electrons relax, without spin, and the atoms and the other core electrons are held. That cost less the 1s level's depth is set against its mean over eight O, or two atoms of that metal, drawn at random from the perfect cell, and the difference is added to the initial-state shift. A defect's cell is aligned with the perfect one on the levels of the half of the atoms that lie furthest from the defect. The atoms described are any hydroxyl's O, the nearest metal to any H on metal and, where electrons are trapped, the nearby metal or pair of metals whose spheres gain most s electrons in r²SCAN. Beside an H, those must also match the metals that hold the electrons in our DFT code. If that leaves no O or no metal, the most changed one is added, which is that within 4 Å whose 1s level the defect moves most, up or down. In, Ga and Zn count as bonded to O within 2.65, 2.35 and 2.5 Å, and to H within 2.45, 2.2 and 2.25, and H to O within 1.3.", "film's_making": "The film is modelled by 8 cubic, periodic and stoichiometric cells of 180 atoms, with no surface and no hydrogen of their own. A learned potential cooled each from a melt, at 10 K/ps from 1,900 to 700 K, at no pressure. r²SCAN relaxed the cells to zero pressure, though a cube keeps a shear stress of about 1 GPa, and aged them: it put a vacancy (neutral, and +2) or a proton at each O, or a hydride beside each metal atom, relaxed, undid that and relaxed again, and kept any form that was over 0.04 eV lower with no O–O or metal–metal bond. A wider search can still find lower ones. A sputtered or ALD film isn't made so, and its structure may differ.", "known_errors": "An initial-state shift can have the wrong sign beside a defect: in our first 450 or so defects, r²SCAN's hole added 0.4 to 1.0 eV at a hydroxyl, and took 0.3 to 1.0 eV from a metal with trapped electrons, 0.2 ± 0.1 from a hydride's metal and 0.1 ± 0.2 from an O beside a vacancy. Beside a charged defect that was alone, with no free carriers, the shifts would be roughly 0.2 eV higher for each positive charge and lower for each negative one, which can be 100% of them, and that isn't added. The few drawn atoms leave the zero of the shifts with a hole unsure by about 0.04 eV, or 8% of a shift of 0.5 eV. In five defects' cells, a cutoff of 600 eV or four k-points moved r²SCAN's shifts by at most 0.01 eV, or 2% of their mean size. Between gases, such shifts were within about 5% of those of PySCF with all electrons, though each metal had only two or three gases. No larger cell was tried, and no second code has repeated a film.", "lab_check": "Against hydroxyls' measured O 1s shifts in eight crystalline hydroxides and oxyhydroxides, r²SCAN's were 14% (0.16 eV) off on average, mostly too small, which passes our bar of 25%. LAK's and HSE06's were 12% off. In amorphous InGaZnO₄, ZnGa₂O₄ and ZnAl₂O₄, seven separations of O 1s from a metal's line, less the same in that metal's own oxide, were 92% (0.23 eV) off in r²SCAN, which misses that bar, though the sources themselves scatter by 0.1 to 0.3 eV. The shifts of metal–metal bonds in GaSe and InSe had the right sign and were 33% too small, but are too few for a test. No shift at a vacancy or a hydride was checked.", "series": "XPS shifts: added H atoms in amorphous In–Ga oxide (In:Ga = 1:2)", "cell": {"name": "cell 5, site 92", "atoms_with_no_defect": "In24 Ga48 O108", "side_Å": 13.04, "film's_density_g/cm³": 5.82}, "charge": "−1", "hydrogen_is": "H on metal", "atoms_within_4_Å_of_the_defect_or_described_below,_by_their_numbers_in_this_cell,_xyz_in_Å": "H 180: 0.00 0.00 0.00; Ga 47: -1.02 -0.11 1.18; O 149: -0.30 -2.16 -1.05; In 21: 1.46 -1.13 -1.68; O 121: 0.25 2.44 -0.70; O 152: 2.53 0.29 -0.55; Ga 26: 1.88 1.92 -0.19; O 128: 0.29 -0.14 2.69; O 107: -1.17 1.67 1.87; Ga 49: 0.06 -2.74 0.67; O 170: -2.79 -0.04 0.39; O 163: -1.45 -2.03 1.52; O 118: 1.67 -2.13 1.23; O 92: 0.59 0.27 -2.96; In 15: -0.37 2.20 -2.70; Ga 52: -3.29 1.01 -1.04; O 86: -2.25 1.18 -2.55; Ga 64: 1.84 -1.10 2.94; Ga 51: -1.79 -2.42 -2.10; Ga 45: 0.01 1.60 3.31; Ga 27: 3.66 -0.82 0.51; O 175: 2.31 2.85 1.32; O 172: 3.26 -0.03 2.23; O 101: 3.28 -2.04 -0.92", "about_this_form": ["This form came from a search for H on metal, which usually isn't the lowest at this charge: in r²SCAN a hydroxyl beside a metal–metal bond is often lower.", "The film doesn't go back once this defect is undone, so its changes include a lasting rearrangement."], "atoms": [{"line": "O 1s of atom 152", "is": "the most changed O within 4 Å", "neighbours_(and_how_many_O_each_metal_has)": "Ga at 1.79 Å (4 O), Ga at 1.91 Å (5 O), In at 2.11 Å (5 O), In at 2.51 Å (6 O)", "from_the_defect_Å": 2.61, "in_the_perfect_film": "Ga at 1.77 Å (4 O), Ga at 1.88 Å (5 O), In at 2.08 Å (5 O)", "moved_from_there_Å": 0.46, "initial-state_shift_in_r²SCAN_eV": 0.11, "of_which_the_change_from_the_perfect_film_eV": 0.29, "shift_with_the_hole_eV": {"r²SCAN": 0.27, "LAK": 0.24, "HSE06": 0.27}}, {"line": "Ga 2p of atom 47", "is": "the nearest metal to an H on metal", "neighbours": "O at 1.92, 1.94, 2.00 and 2.01 Å; H at 1.56 Å; nearest metal Ga at 2.89 Å", "from_the_defect_Å": 1.56, "in_the_perfect_film": "O at 1.90, 1.92, 1.93, 1.96 and 2.03 Å; nearest metal Ga at 2.86 Å", "moved_from_there_Å": 1.06, "initial-state_shift_in_r²SCAN_eV": -0.37, "of_which_the_change_from_the_perfect_film_eV": -0.45, "shift_with_the_hole_eV": {"r²SCAN": -0.47, "LAK": -0.47, "HSE06": -0.5}}], "other_atoms_within_4_Å": {"columns": "the atom (and its neighbours), its distance from the defect in Å, its initial-state shift in r²SCAN, and the change in that from the perfect film, in eV", "rows": ["O 149 (InGa2) 2.42 -0.08 -0.24", "In 21 (5 O) 2.50 -0.31 0.14", "O 121 (In2Ga) 2.55 0.13 0.07", "Ga 26 (4 O) 2.69 -0.08 0.21", "O 128 (Ga3) 2.71 -0.47 -0.07", "O 107 (Ga3) 2.77 -0.01 -0.05", "Ga 49 (4 O) 2.82 -0.16 -0.02", "O 170 (InGa2) 2.82 -0.35 -0.04", "O 163 (In2Ga2) 2.92 -0.06 -0.19", "O 118 (Ga3, was Ga2) 2.98 -0.37 0.10", "O 92 (In2Ga) 3.03 -0.91 -0.02", "In 15 (6 O) 3.50 -0.68 0.03", "Ga 52 (4 O) 3.59 -0.35 -0.04", "O 86 (InGa2) 3.60 -0.27 0.07", "Ga 64 (5 O) 3.64 -0.13 0.03", "Ga 51 (4 O) 3.67 -0.05 -0.04", "Ga 45 (4 O, was 5 O) 3.68 0.09 -0.07", "Ga 27 (5 O) 3.78 -0.16 0.08", "O 175 (InGa2) 3.90 -0.13 0.00", "O 172 (Ga3) 3.95 0.29 0.04", "O 101 (InGa2) 3.97 -0.72 -0.04"]}, "initial-state_shifts_in_r²SCAN_of_the_cell's_108_O": {"mean_change_from_the_perfect_film_of_the_13_within_4_Å_eV": -0.01, "greatest_eV": {"here": 0.86, "at_the_same_sites_in_the_perfect_film": 0.82}, "number_over_+0.8_eV": {"here": 3, "at_the_same_sites_in_the_perfect_film": 2}}, "rough_addition_to_the_shifts_beside_the_defect_if_it_were_alone,_with_no_background_or_free_carriers,_as_a_point_charge_in_the_film's_calculated_static_permittivity_eV": -0.2, "mean_seconds_for_one_hole_on_16_vCPUs,_with_the_last_two_starting_from_r²SCAN's_orbitals": {"the start in PBEsol": 254, "r²SCAN": 394, "LAK": 590, "HSE06": 2956}, "run_times": ["r²SCAN ground state, with core levels and field gradients, in VASP, 2 runs (180 to 181 atoms): 662 to 882 s each on 16 vCPUs (AMD EPYC, Intel Xeon).", "single points with a core hole in r²SCAN, then LAK, then HSE06, in VASP, 2 runs (181 atoms): 3,815 to 4,579 s each on 16 vCPUs (AMD EPYC, Intel Xeon).", "LAK ground state, with core levels and field gradients, in VASP (181 atoms): 1,053 s on 16 vCPUs (AMD EPYC).", "HSE06 ground state, with core levels and field gradients, in VASP (181 atoms): 4,780 s on 16 vCPUs (AMD EPYC)."]}